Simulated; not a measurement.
{"formula": "Ho3NTe3", "space_group": "P2_1/c", "property": "effective masses", "method": {"name": "r²SCAN+rVV10 without spin–orbit coupling or phonons, as the bare bands' conductivity masses, averaged over each edge's carriers at 300 K", "program": "Our DFT code and BoltzTraP2 26.3.1", "known_error": "We have no test with 4f electrons in the core, and in our tests against HSE06 with spin–orbit coupling, r²SCAN's mean masses were 8% off for the electrons of 12 semiconductors and 13% off for the holes of nine, which were mostly too light."}, "notes": ["A carrier's mass is the harmonic mean over directions.", "The distance to the next band is the least at one k-point, among the states within 0.1 eV of the edge.", "Spin–orbit coupling on its heavy atoms can change the masses markedly.", "Real 4f levels, which are left out, can lie within the gap, and then take the place of a band edge.", "Coordinates of k are in the reciprocal axes of the conventional cell.", "The remaining notes are on the crystal's structure and ground state.", "Ho is calculated as trivalent, with its 4f electrons held in the core, so their moment and levels are left out. Its PAW file is pslibrary's, regenerated with an added f projector that was set by agreement with VASP.", "The gap in r²SCAN+rVV10 is typically 20 to 30% too narrow, by our tests.", "With spin–orbit coupling a gap in r²SCAN+rVV10 is usually too narrow, so it needn't be nearer the real one than the gap without.", "The ground state's values with spin–orbit coupling are our DFT code's without it, plus the changes that VASP finds in r²SCAN, since our DFT code can't add it with our PAW files that hold 4f electrons in the core."], "caution": "The crystal's structure or ground state is in some doubt; see the notes after the results.", "structure": {"cell": {"a": 8.016, "b": 11.828, "c": 8.572, "beta": 109.03}, "sites": [["Ho", "4e", 0.1019, 0.0229, 0.362], ["Ho", "4e", 0.2669, 0.7098, 0.1538], ["Ho", "4e", 0.3401, 0.0878, 0.795], ["N", "4e", 0.1737, 0.5351, 0.1236], ["Te", "4e", 0.0084, 0.234, 0.6881], ["Te", "4e", 0.2746, 0.519, 0.5851], ["Te", "4e", 0.4538, 0.1911, 0.5172]], "relaxed_in": "r²SCAN+rVV10", "starting_structure": "a calculated one from the Materials Project"}, "values": {"electron_mass_mₑ": 1.1, "electron_masses_by_direction_mₑ": {"normal to the ab plane": 0.69, "along b": 1.6, "along a": 1.6}, "electron_density_of_states_mass_mₑ": 1.5, "effective_density_of_conduction_states_at_300_K_per_cm3": 4.7e+19, "conduction_bottom_at": "zone-boundary point k = (0.5, 0, 0)", "distance_to_the_next_conduction_band_eV": 0.05, "hole_mass_mₑ": 0.44, "hole_masses_by_direction_mₑ": {"at 13° from [101]": 0.22, "at 9° from [10−1]": 0.71, "along b": 1.0}, "hole_density_of_states_mass_mₑ": 0.51, "effective_density_of_valence_states_at_300_K_per_cm3": 9.2e+18, "valence_top_at": "Γ", "distance_to_the_next_valence_band_eV": 0.21}, "ground_state": {"method": "r²SCAN+rVV10", "program": "our DFT code", "energy_above_hull_meV_per_atom": 3, "magnetic_order_without_4f_moments": "none"}, "notes_on_the_results": {"notes": ["The remaining notes are on the crystal's structure and ground state.", "Learned potentials relaxed some other structures of this formula and put them higher, and DFT didn't calculate them, so one may still be lower.", "The ground state's band edges weren't searched for again with spin–orbit coupling, so its gap with that may be too wide."]}, "run_times": {"this_property": ["Our DFT code, r²SCAN+rVV10 single point with band energies, 6 runs (28 atoms, 12 k-points): from 26 s (bands at 26 k-points) to 2.6 min (bands at 258 k-points) on 16 vCPUs (AMD EPYC), summing to 11 min.", "BoltzTraP2, band interpolation and Boltzmann transport (28 atoms, 7 bands, 678 irreducible k-points): 10 s on 4 vCPUs (Intel Xeon).", "Together these used 2.9 vCPU-hours."]}}